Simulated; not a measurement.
{"formula": "CoPa2SnO8", "space_group": "Cmmm", "property": "Bader charges", "method": {"name": "r²SCAN+U (U = 2.3 eV on Co), with Bader's analysis of the density", "program": "our DFT code", "known_error": "In our tests on over 100 crystals, our DFT code's and VASP's mean charges of an element differed by 0.01 e in the median, and by about 0.3 e at most, in perchlorates, where our DFT code's match a calculation with all the electrons."}, "notes": ["A Bader charge is not an oxidation state: in a salt it's usually smaller, and in an alloy it also counts how the atoms share the space.", "Our own script averages the atoms' charges, and gives any maximum of the density on a bond between two like atoms of a non-metal or metalloid to those atoms.", "The values leave out spin–orbit coupling.", "The remaining notes are on the crystal's structure and ground state.", "Few compounds of Pa have been made, so a missing competing phase is likelier than usual.", "In our tests on oxides, the gap in r²SCAN with a U missed measured ones by 0.5 eV on average, and was about as often too wide as too narrow.", "With spin–orbit coupling a gap in r²SCAN+U is usually too narrow, so it needn't be nearer the real one than the gap without.", "r²SCAN+U can choose the wrong magnetic order, or give one to a crystal that really has none."], "values": {"mean_charges_e": {"Co": 1.45, "Pa": 3.0, "Sn": 2.59, "O": -1.25}, "mean_basin_volumes_Å3": {"Co": 10.7, "Pa": 15.7, "Sn": 10.2, "O": 13.8}}, "structure": {"cell": {"a": 6.729, "b": 6.856, "c": 7.045}, "sites": [["Co", "2a", 0, 0, 0], ["Pa", "4l", 0, 0.5, 0.2465], ["Sn", "2d", 0, 0, 0.5], ["O", "4g", 0.3017, 0, 0], ["O", "4h", 0.3038, 0, 0.5], ["O", "8n", 0, 0.1909, 0.2681]], "relaxed_in": "r²SCAN+U (U = 2.3 eV on Co)", "starting_structure": "a calculated one from the Alexandria database"}, "ground_state": {"method": "r²SCAN+U", "program": "our DFT code", "energy_above_hull_meV_per_atom": 66, "magnetic_order": "antiferromagnetic"}, "run_times": {"this_property": ["Our DFT code, r²SCAN+U single point with Bader charges (24 atoms, 128 k-points, spin-polarised): 91 s on 16 vCPUs (Intel Xeon)."]}}